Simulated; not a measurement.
{"formula": "La5Bi3Br", "space_group": "P6_3/mcm", "property": "optical response and colour of a metal", "method": {"name": "r²SCAN+rVV10", "program": "dft", "known_error": "In our tests on 21 metals, its reflectance near 633 nm missed the measured one by 4 percentage points in the median, but by 19 to 28 in copper, TiN and AuAl₂, and in an earlier test by 38 in VN."}, "notes": ["The spectrum is that of independent particles, without local fields or spin–orbit coupling. The free electrons' damping isn't calculated, but taken as 0.1 eV. The transitions between bands are smeared by 0.1 eV, and their lifetimes, which would smooth peaks and dips, are left out.", "r²SCAN+rVV10 misplaces the f levels of La, so the transitions from or to them are unreliable."], "caution": "Some of these results are doubtful; see the notes after them.", "values": {"unscreened_plasma_energy_of_free_electrons_eV": null, "reflectance_percent": null, "colour_CIELAB": null}, "structure": {"cell": {"a": 9.781, "c": 6.806}, "sites": [["La", "4d", "1/3", "2/3", 0], ["La", "6g", 0.2736, 0, 0.25], ["Bi", "6g", 0.6179, 0, 0.25], ["Br", "2b", 0, 0, 0]], "relaxed_in": "r²SCAN+rVV10", "starting_structure": "a measured one from the Crystallography Open Database"}, "ground_state": {"method": "r²SCAN+rVV10", "program": "dft", "energy_above_hull_meV_per_atom": 0, "magnetic_order": "antiferromagnetic", "kind_of_order_is_decided_in_this_method": false}, "notes_on_the_results": {"notes": ["The DFT code's run for the spectrum lost most of the crystal's weak moments, so these figures aren't those of its magnetic state. They aren't given as values.", "The free electrons' plasma energy is 2.23 eV (1.6 across c and 3.1 along c). The plasmon is given for light polarised along c, where the crystal conducts best. That polarisation's ε₁ first rises through zero at 1.53 eV, but with an ε₂ of 8.6 that is too damped to count as a plasmon. The lowest zero that is sharp, or has little loss, is the plasmon at 10.87 eV.", "The transitions between bands give a mean ε₂ of 48 at 0.5 eV, 20 at 1 eV, 6.6 at 2 eV, 14 at 3 eV and 12 at 5 eV. Up to 8 eV, it has a local peak of 14 at 3.0 eV. For light polarised along c, their ε₂ is already over 1 at 0.3 eV, the lowest energy that is looked at, so no onset is given. A clear window, in which it stays under 1 just above the plasmon, is looked for only where the plasmon lies under 5 eV.", "At 633 nm (1.96 eV) the mean ε is 6.1 + 6.6i, which carries no surface plasmon at this wavelength, so that the quality −ε₁/ε₂ counts as 0, and a flat surface reflects 29%, as a mean over polarisations. By axis it reflects 30% across c and 27% along c, a contrast of 3 points.", "It reflects 40% at 450 nm, 33% at 550 nm and 29% at 650 nm, with a dip to 29% at 646 nm. In daylight that is a lightness L* of 64, with a* = −1 (red is positive and green negative) and b* = −9 (yellow is positive and blue negative), for a chroma of 9.", "An opaque piece absorbs 57% of sunlight (AM1.5G), and a free film 10 nm thick, with its ε averaged over directions, would pass 45% of daylight.", "A sphere of it in water, far smaller than the wavelength, has a cross-section for absorption, in μm² for each μm³, of 11 from 400 to 700 nm and 11 from 700 to 1350 nm, as means over photon energy. Between 0.5 and 5 eV its most prominent peak is at 1.48 eV, where it is 14 and ε is −0.72 + 8.7i for the polarisation that absorbs most. By 5 eV it has risen further, to 45. The sphere's plasmon needs ε₁ near −3.5 and a small ε₂.", "From 800 to 2500 nm the transitions between bands give a mean ε₂ of 22. Within that range their ε₂ is 48 at 0.5 eV, 30 at 0.75 eV, 20 at 1 eV, 12 at 1.25 eV and 8.7 at 1.5 eV.", "From 4.44 eV to 4.75 eV, ε₁ is negative for one polarisation and positive for another, and that is the widest of several such stretches. But to count as hyperbolic it has to be larger in size than ε₂ in both, and no such range is 0.05 eV wide. Within that stretch it comes nearest at 4.67 eV, where ε is 0.99 + 13i across c and −0.81 + 11i along c.", "The remaining notes are on the crystal's structure and ground state.", "The magnetic order is undecided, since the lowest states are too close to rank with confidence. Only some starts reach its moments, and DFT often gives such a metal moments that the real one lacks, so this one's may not be real."]}, "run_times": {"this_property": ["r²SCAN+rVV10 single point with independent-particle optics (18 atoms, 200 k-points, 271 empty bands, k·p interpolation between the k-points, spin-polarised): 2.9 h on 16 vCPUs (AMD EPYC)."]}}